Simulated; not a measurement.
{"formula": "Ba2LaTaO6", "space_group": "C2/m", "property": "Seebeck coefficient against doping and temperature", "of": {"carriers": "holes"}, "method": {"name": "Boltzmann equation at a constant relaxation time, on r²SCAN's bands with spin–orbit coupling", "program": "The DFT code and BoltzTraP2 26.3.1"}, "notes": ["BoltzTraP2 interpolated the bands from 505 k-points that symmetry leaves distinct, and misses further points near the edges by about 2 meV.", "Each mass is that of one parabolic band with as many holes and the same conductivity or Seebeck coefficient.", "The values without an axis are for grains of all orientations side by side. In so low a symmetry the axes are the conductivity's principal ones, which are found anew at each doping and temperature.", "While one sign of carrier conducts, the coefficient depends on how the relaxation time changes with energy, and not on its length. The second set of values has scattering in proportion to the density of states, which in doped crystals missed measurements by more, nearly always falling short, and sometimes had the wrong sign.", "Doping only moves the Fermi level in the static crystal's bands, which is crude at 10²¹ per cm³. Phonon drag and polarons are left out, and whether the crystal can be so doped or so heated isn't calculated.", "The remaining notes are on the crystal's structure and ground state.", "In a wide-gap oxide of Ti, V, Nb, Ta, Mo or W, the gap in r²SCAN is typically 0 to 15% below the measured edge of absorption, by our tests."], "caution": "Some of these results are doubtful; see the notes after them.", "structure": {"cell": {"a": 10.533, "b": 6.094, "c": 6.169, "beta": 125.14}, "sites": [["Ba", "4i", 0.2479, 0, 0.7412], ["La", "2a", 0, 0, 0], ["Ta", "2d", 0, 0.5, 0.5], ["O", "4i", 0.2738, 0, 0.2023], ["O", "8j", 0.0394, 0.269, 0.3145]], "relaxed_in": "r²SCAN", "starting_structure": "a calculated one from the Materials Project"}, "values": {"net_doping_per_cm3": [1e+18, 1e+19, 1e+20, 1e+21], "seebeck_coefficient_microvolt_per_K": {"300 K": [757, 559, 361, 171], "600 K": [833, 634, 436, 241], "900 K": [878, 679, 481, 284]}, "seebeck_coefficient_with_scattering_by_density_of_states_microvolt_per_K": {"300 K": [698, 500, 306, 133], "600 K": [792, 594, 397, 204], "900 K": [845, 646, 448, 253]}, "seebeck_coefficient_by_axis_microvolt_per_K": {"best conducting": {"300 K": [752, 554, 357, 168], "600 K": [824, 626, 428, 232], "900 K": [867, 668, 470, 273]}, "second": {"300 K": [768, 569, 371, 178], "600 K": [833, 635, 436, 240], "900 K": [873, 675, 476, 279]}, "third": {"300 K": [748, 550, 353, 164], "600 K": [848, 649, 452, 260], "900 K": [903, 705, 507, 312]}}, "conductivity_over_relaxation_time_1e18_per_ohm_m_s": {"300 K": [0.0094, 0.094, 0.93, 8.4], "600 K": [0.0069, 0.069, 0.68, 6.5], "900 K": [0.0056, 0.056, 0.56, 5.4]}, "conductivity_over_relaxation_time_by_axis_1e18_per_ohm_m_s": {"best conducting": {"300 K": [0.012, 0.12, 1.2, 11], "600 K": [0.0084, 0.084, 0.83, 7.8], "900 K": [0.0065, 0.065, 0.65, 6.2]}, "second": {"300 K": [0.01, 0.1, 1.0, 9.7], "600 K": [0.0079, 0.079, 0.79, 7.5], "900 K": [0.0064, 0.063, 0.63, 6.1]}, "third": {"300 K": [0.0059, 0.059, 0.58, 5.0], "600 K": [0.0043, 0.043, 0.43, 4.1], "900 K": [0.0039, 0.039, 0.39, 3.8]}}, "fermi_level_below_the_valence_band_top_eV": {"300 K": [-0.17, -0.11, -0.05, 0.02], "600 K": [-0.39, -0.27, -0.15, -0.03], "900 K": [-0.64, -0.46, -0.28, -0.09]}, "conductivity_mass_in_electron_masses": {"300 K": [3.0, 3.0, 3.0, 3.3], "600 K": [4.1, 4.1, 4.1, 4.3], "900 K": [5.0, 5.0, 5.1, 5.2]}, "seebeck_mass_in_electron_masses": {"300 K": [7.7, 7.7, 7.7, 7.4], "600 K": [6.9, 6.9, 6.9, 6.8], "900 K": [6.5, 6.5, 6.5, 6.5]}, "highest_power_factor_over_relaxation_time_1e10_W_per_m_K2_s": {"300 K": 25, "600 K": 38, "900 K": 44}, "doping_at_that_power_factor_per_cm3": {"300 K": 1e+21, "600 K": 1e+21, "900 K": 1e+21}, "seebeck_coefficient_at_that_power_factor_microvolt_per_K": {"300 K": 174, "600 K": 241, "900 K": 284}, "gap_of_these_bands_eV": 4.11}, "ground_state": {"method": "r²SCAN", "program": "dft", "energy_above_hull_meV_per_atom": 0, "magnetic_order": "none"}, "notes_on_the_results": {"notes": ["The bands have a gap of 4.11 eV, against a gap of 4.13 eV without spin–orbit coupling. r²SCAN puts empty f bands too low and filled ones too high, so these results would be unreliable if the narrow f bands of La lay near a band edge, which this calculation doesn't tell.", "Within 0.3 eV of their top, the valence bands have maxima at a point near k = (0.69, 0.33, −0.61) (4 valleys), at the zone-boundary point k = (0.5, 0.5, −0.5) (2 valleys, 0.11 eV lower), at a point near k = (0, 0.4, 0.5) (2 valleys, 0.13 eV lower), at a point near k = (1.15, 0.2, −0.23) (4 valleys, 0.15 eV lower) and further off at other points. Here k is in the reciprocal axes of the conventional cell. Valleys with a barrier of under 15 meV between them count as one.", "The highest power factor is sought among the dopings of 10¹⁷ to 10²¹ per cm³ that give the coefficient the carriers' own sign, and leave the Fermi level within 0.5 eV of the gap. At 600 and 900 K it is still rising at one of those limits."], "on_the_method": {"known_error": "In our only tests with gaps over 1 eV in r²SCAN, on three oxides and TiCoSb, whose gaps reach 2.2 eV, it fell short of all 14 measured coefficients, typically by a third."}}, "run_times": {"this_property": ["r²SCAN+SOC single point with band energies, 3 runs (10 atoms, 60 k-points): from 17 s (bands at 68 k-points) to 37 s (bands at 301 k-points) on 16 vCPUs (AMD EPYC), summing to 83 s.", "BoltzTraP2, band interpolation and Boltzmann transport (10 atoms, 15 bands, 505 irreducible k-points): 11 s on 4 vCPUs (AMD EPYC).", "BoltzTraP2, band interpolation and search for valleys (10 atoms, 15 bands, 505 irreducible k-points): 5 s on 4 vCPUs (AMD EPYC).", "Together these used 23 vCPU-minutes."]}}